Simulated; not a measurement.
{"formula": "NaMo6Cl13", "space_group": "P-1", "property": "spin–orbit splittings at the band edges", "method": {"name": "r²SCAN with spin–orbit coupling", "program": "dft", "known_error": "In our tests on 11 semiconductors with no atom heavier than tellurium, r²SCAN's split-off energies were typically 5% under the measured ones (in Carrier and Wei, arXiv:cond-mat/0403409), while its gaps are usually too narrow, and its spin splittings have had only one test against measurement (Sakano et al., arXiv:1205.3005)."}, "notes": ["The bands, and so the gap, were made self-consistent with spin–orbit coupling, with no atom moved.", "The crystal has an inversion, which with time reversal keeps every level twofold, so no band's spins are split.", "Coordinates of k are in the reciprocal axes of the conventional cell.", "The remaining notes are on the crystal's structure and ground state.", "A U works against bonds between atoms of Mo or W, and favours moments in their place. There are such bonds in this crystal, whose energy above the hull may therefore be much too high, unless the competing phases have them too.", "In our tests on five chlorides and bromides, the gap in r²SCAN with a U was up to 1.5 eV too narrow."], "caution": "The crystal's structure or ground state is in some doubt; see the notes after the results.", "structure": {"cell": {"a": 8.853, "b": 8.976, "c": 13.871, "alpha": 96.46, "beta": 101.19, "gamma": 115.51}, "sites": [["Na", "2i", -0.007, 0.2386, 0.2761], ["Mo", "2i", 0.2935, 0.9913, 0.4361], ["Mo", "2i", 0.3081, 0.3789, 0.043], ["Mo", "2i", 0.3642, 0.5443, 0.9008], ["Mo", "2i", 0.3961, 0.7677, 0.4745], ["Mo", "2i", 0.4429, 0.0072, 0.6202], ["Mo", "2i", 0.4543, 0.3065, 0.913], ["Cl", "2i", 0.024, -0.0128, 0.3573], ["Cl", "2i", 0.0517, 0.2119, 0.0955], ["Cl", "2i", 0.1428, 0.2416, 0.8664], ["Cl", "2i", 0.1465, 0.7722, 0.5296], ["Cl", "2i", 0.1817, 0.5816, 0.7611], ["Cl", "2i", 0.2311, 0.616, 0.0306], ["Cl", "2i", 0.2614, 0.4626, 0.4348], ["Cl", "2i", 0.2561, 0.7631, 0.2978], ["Cl", "2i", 0.3444, 0.2158, 0.5759], ["Cl", "2i", 0.3765, 0.0316, 0.7916], ["Cl", "2i", 0.4036, 0.1542, 0.0525], ["Cl", "2i", 0.4576, 0.2072, 0.3465], ["Cl", "2i", 0.484, 0.5244, 0.218]], "relaxed_in": "r²SCAN+U+rVV10 (U = 2.7 eV on Mo)", "starting_structure": "a calculated one from the Materials Project"}, "values": {"r²SCAN_gap_without_the_coupling_eV": 2.72, "r²SCAN_gap_with_the_coupling_eV": 2.71, "valence_top_at": "near k = (−0.29, 0.58, 0.42)", "conduction_bottom_at": "zone-boundary point k = (0.5, 0, 0)", "valence_spin_splitting_meV": 0, "valence_spin_splitting_coefficient_α_eV_Å": 0, "conduction_spin_splitting_meV": 0, "conduction_spin_splitting_coefficient_α_eV_Å": 0}, "ground_state": {"method": "r²SCAN+U+rVV10", "program": "dft", "energy_above_hull_meV_per_atom": 287, "magnetic_order": "none"}, "notes_on_the_results": {"notes": ["Without the coupling, neither edge is a threefold level that lies clear of the other bands, so no split-off energy is given.", "The remaining notes are on the crystal's structure and ground state.", "The lowest calculated mixture of competing phases rests on the fitted energy of Mo, with which that metal's compounds are usually off by 0.1 eV for each of its atoms, and seldom by over 0.3. Alloys and other metal-rich compounds of Mo are left out in r²SCAN+U+rVV10, and one of them might lower the mixture."]}, "run_times": {"this_property": ["r²SCAN single point, 2 runs (40 atoms): 12 s (18 k-points) and 32 s (48 k-points) on 16 vCPUs (AMD EPYC).", "r²SCAN single point with band energies, 3 runs (40 atoms, 18 k-points): from 27 s (bands at 30 k-points) to 65 s (bands at 95 k-points) on 16 vCPUs (AMD EPYC), summing to 2.3 min.", "r²SCAN+SOC single point with band energies (40 atoms, 18 k-points, with a search for the band edges over many further k-points): 64 s on 16 vCPUs (AMD EPYC).", "Together these used 65 vCPU-minutes."]}}